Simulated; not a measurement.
{"material": "amorphous Pb₅₀Te₅₀ oxide", "nominal_atomic_percent": {"O": 60.0, "Pb": 20.0, "Te": 20.0}, "how_its_cells_were_made": "The learned potential PET-MAD-S 1.6 cooled 6 melts of about 100 atoms (starting temperature 3300 to 3900 K) at 73 to 86 K/ps, with its pressure corrected to DFT's, to 45% of their starting temperature, and then to 300 K in a few ps. VASP, in r²SCAN+rVV10 without spin, then relaxed each glass's atoms and volume at 0 K. Springs kept the hot anions from pairing. So fast a quench leaves more disorder than a real glass has, and the composition may really crystallise or unmix.", "cell": "Number 4 of 6. One cell's values scatter about the glass's.", "atoms_in_the_cell": {"O": 60, "Pb": 20, "Te": 20}, "structure": {"method": "A learned potential's quench, last relaxed in r²SCAN+rVV10 by our DFT code.", "cubic_cell_side_angstrom": 12.264, "positions_angstrom": {"O": [[10.68, 4.31, 0.06], [11.12, 1.89, 5.22], [3.69, 2.13, 5.81], [6.32, 7.23, 11.46], [1.83, 6.69, 3.56], [5.23, 4.73, 11.21], [0.0, 3.76, 8.04], [1.02, 0.59, 1.36], [1.22, 10.36, 0.14], [8.44, 3.02, 8.03], [6.48, 9.12, 1.65], [3.67, 2.59, 2.39], [1.33, 4.31, 10.48], [9.02, 0.52, 7.4], [4.83, 0.88, 9.93], [2.87, 4.29, 8.07], [6.05, 0.55, 2.5], [10.45, 11.2, 5.96], [6.24, 1.47, 7.1], [11.88, 7.41, 2.04], [1.6, 4.37, 1.36], [3.85, 9.04, 2.9], [5.61, 2.07, 12.15], [10.97, 1.46, 9.86], [2.34, 6.84, 7.07], [7.77, 6.54, 4.21], [7.81, 0.03, 5.1], [8.99, 7.15, 10.33], [10.39, 6.44, 5.14], [8.68, 9.77, 4.8], [4.2, 4.73, 4.7], [8.63, 2.13, 10.84], [1.1, 1.93, 3.68], [7.92, 4.92, 12.0], [3.32, 0.22, 0.31], [10.62, 1.13, 0.32], [1.81, 8.87, 5.24], [11.13, 2.86, 2.19], [11.48, 8.63, 6.89], [11.33, 10.69, 8.89], [7.98, 12.24, 0.49], [11.44, 7.97, 9.41], [4.23, 9.52, 0.03], [2.68, 11.12, 10.29], [0.69, 11.22, 4.27], [2.15, 7.59, 0.88], [6.21, 3.1, 9.42], [9.91, 6.13, 7.91], [9.18, 4.68, 2.44], [4.06, 5.19, 1.96], [8.66, 1.52, 2.86], [6.08, 2.63, 4.64], [0.39, 4.28, 5.13], [3.92, 8.44, 8.78], [8.01, 7.6, 6.6], [5.61, 10.55, 9.17], [1.12, 10.9, 7.06], [5.05, 6.2, 7.71], [9.0, 7.5, 0.97], [5.45, 9.42, 6.6]], "Pb": [[0.35, 2.85, 0.18], [5.92, 2.93, 2.06], [10.01, 3.71, 9.62], [11.47, 0.63, 2.84], [11.47, 5.28, 3.23], [5.41, 0.44, 5.14], [2.85, 0.46, 2.62], [7.49, 6.11, 1.86], [12.23, 5.94, 6.83], [3.55, 7.29, 5.05], [8.67, 2.2, 5.38], [2.95, 5.6, 12.21], [10.78, 6.75, 12.15], [2.43, 8.96, 11.06], [7.84, 8.89, 12.0], [10.98, 9.32, 4.72], [6.79, 8.62, 4.63], [3.83, 11.8, 8.5], [11.37, 0.42, 7.68], [5.42, 11.81, 11.82]], "Te": [[8.65, 6.03, 5.81], [4.77, 2.73, 10.63], [3.42, 6.37, 8.53], [9.52, 3.25, 1.21], [6.86, 5.61, 10.64], [7.35, 1.6, 8.62], [1.63, 12.07, 11.79], [9.71, 0.61, 11.06], [7.83, 12.16, 2.35], [8.6, 11.08, 6.35], [1.3, 8.16, 2.46], [9.64, 7.81, 8.7], [2.04, 10.69, 5.41], [2.79, 4.23, 2.94], [4.76, 8.34, 1.42], [0.23, 9.37, 8.3], [5.74, 8.85, 8.34], [4.94, 3.51, 5.94], [0.63, 2.45, 5.43], [1.56, 3.26, 8.97]]}}, "density": {"method": "The volume that VASP's r²SCAN+rVV10 gave after the learned potential's quench.", "known_error": "It was 4% from the measured density (root mean square) in 45 oxide glasses and dense films.", "g_per_cm3": 6.89}, "thermal_conductivity": {"method": "Calculated by the harmonic theory of Allen and Feldman, in r²SCAN+rVV10 without spin, by our plane-wave PAW DFT code. That relaxed the cell's atoms again at its volume, to 0.003 eV/Å, and found its force constants by perturbation theory, at 500 eV and Γ. They were interpolated to 4×4×4 wavevectors, with the long-ranged forces of the Born charges. A mode's diffusivity sums its couplings to the others by the heat flux, and we gave that sum's delta function a Gaussian's standard deviation of 0.65 meV, which is four spacings of the lower half of the modes. The modes have Bose–Einstein statistics, and the structure is frozen at every temperature. Anharmonicity, the long free paths of sound waves, any electrons' heat and a film's interfaces are left out.", "known_error": "It usually reads low, and it failed its check on films. For about 55 bulk oxide glasses at room temperature, it gave a median 0.8 of the measured value, and 0.65 to 1.1 for eight in ten. About a quarter of those were measured as diffusivities, which we multiplied by our own heat capacities. For 19 oxide and nitride films the median was 0.8 too, but that range was 0.5 to 1.6, and it predicted the changes between one laboratory's films no better than assuming none. In–Zn and In–Ga–Zn oxides read 0.45 to 0.75, and no oxide of Hf or Zr could be checked. Other temperatures are nearly unchecked, and the cold values can be much lower still, as Si₃N₄'s was at 100 K.", "cautions": ["Some of these results are doubtful; see the notes after them."], "at_300_k_w_per_m_k": 0.337, "along_x_y_and_z_at_300_k_w_per_m_k": [0.33, 0.323, 0.358], "by_temperature_w_per_m_k": {"100 K": 0.221, "150 K": 0.267, "200 K": 0.299, "250 K": 0.321, "300 K": 0.337, "400 K": 0.357, "500 K": 0.368, "600 K": 0.375}, "notes_on_the_results": {"cautions": ["In this cell, some interpolated modes away from Γ are imaginary, and are left out."]}}, "dielectric_response": {"method": "Perturbation theory in r²SCAN+rVV10 by our DFT code, on a shifted 2×2×2 mesh, with the ions' part from the harmonic modes at Γ. One soft mode can dominate that part in a cell.", "known_error": "These weren't themselves checked against measurements. In 356 oxide cells both constants were a median 2% above those of a method in VASP, whose static constant erred by about 25% against measured oxides. That one was 1.6 to 1.8 times too high for five of nine films with much La or Zr, and only 0.4 to 0.6 of the four highest measured constants, those of Nb₂O₅, SrTa₂O₆, LaLuO₃ and a bismuth borate.", "electronic_dielectric_constant": 4.56, "static_dielectric_constant": 22.9, "mean_born_charges_e": {"O": -2.22, "Pb": 3.09, "Te": 3.56}}, "run_times": ["r²SCAN+rVV10 relaxation, perturbation theory with a field and Allen–Feldman sums in our DFT code (100 atoms): 930 s on 16 vCPUs (AMD EPYC)."]}